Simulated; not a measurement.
{"formula": "Ba3SnTeS4", "space_group": "Cmcm", "property": "point defect", "of": {"defect": "F on S's site", "site": ["S", "8f", 0, 0.1068, 0.5475]}, "method": {"name": "HSE06 supercell at one k-point, with the atoms held where r²SCAN+rVV10 left them after a search in PBEsol, and corrected for its size", "program": "VASP 6.6.1, with our DFT code for the band gap and the permittivities, and pydefect 0.10.1 for the correction"}, "notes": ["Charges from +1 to −1 were calculated, in a supercell of 54 atoms whose images lie 9.8 Å apart. There, at one mean-value k-point, away from Γ, VASP relaxed twelve defect structures with PBEsol, and then, with r²SCAN+rVV10, the best at each charge that the defect held. A relaxation stops, often at its first step in the second functional, once it is predicted to gain under 4 meV more in the first or 8 meV in the second, and that gain is counted. One that runs out of steps may have up to 50 meV left. The size correction (after Kumagai and Oba) uses a static permittivity of 13 to 27 by axis. Of two sites it is on the one that is lowest at a charge of +1, by 0.06 eV in PBEsol. Its other charges were started only there, and on another site its levels may differ.", "Only the nearest neighbours are listed, so longer bonds may be left out.", "The remaining notes are on the crystal's structure and ground state.", "The gap in r²SCAN+rVV10 is typically 20 to 30% too narrow, by our tests.", "With spin–orbit coupling a gap in r²SCAN+rVV10 is usually too narrow, so it needn't be nearer the real one than the gap without."], "caution": "Some of these results are doubtful; see the notes after them.", "structure": {"cell": {"a": 6.968, "b": 16.442, "c": 9.795}, "sites": [["Ba", "4c", 0, 0.0498, 0.25], ["Ba", "8f", 0, 0.3456, 0.0164], ["Sn", "4c", 0, 0.8162, 0.25], ["Te", "4c", 0, 0.504, 0.25], ["S", "8f", 0, 0.1068, 0.5475], ["S", "8g", 0.2264, 0.2313, 0.25]], "relaxed_in": "r²SCAN+rVV10", "starting_structure": "a calculated one from the Open Quantum Materials Database"}, "values": {"host_band_gap_eV": 2.76, "stable_charges": [1, -1], "transition_levels": [{"charges": "+1/-1", "above_valence_band_eV": 1.21, "below_conduction_band_eV": 1.55}]}, "ground_state": {"method": "r²SCAN+rVV10", "program": "our DFT code", "energy_above_hull_meV_per_atom": 10, "magnetic_order": "none"}, "notes_on_the_results": {"notes": ["VASP then ran HSE06 on three of the defect's structures and on the perfect cell, with the atoms held. Those are the states that were stable in r²SCAN or might become so, and the hybrid hasn't tested any other charge. The valence-band top is the perfect cell's highest level, moved by r²SCAN's step from its k-point to the true top, and the gap of 2.8 eV is HSE06's by our DFT code. These values leave out spin–orbit coupling, which narrows the ground state's gap by 0.13 eV.", "As the Fermi level rises through the gap, the defect's charge goes from +1 to −1. (+1/−1) lies 1.21 eV above the valence-band top and 1.55 eV below the conduction-band bottom. It takes more than one electron at once (negative U), and there the charge 0 lies 0.37 eV higher.", "Counting from the valence-band top, the study from r²SCAN+rVV10's energies, in the same gap, has (+1/−1) at 1.15 eV.", "At a charge of +1, it has 1 Sn at 2.06 Å and 2 Ba at 2.79 to 3.16 Å, where S had 1 Sn at 2.35 Å and 2 Ba at 3.06 to 3.25 Å, and lies 0.6 Å off the site. At a charge of −1, it has 3 Ba at 2.57 to 2.75 Å, 1 Sn at 2.71 Å and 1 S at 3.00 Å, where S had 1 Sn at 2.35 Å and 2 Ba at 3.06 to 3.25 Å (of which 1 Ba is now 4.84 Å away), and lies 1.7 Å off the site.", "At a charge of −1 at least one starting structure didn't settle, or rearranged the whole cell, and is left out.", "HSE06 often makes so wide a gap too narrow, by a few tenths of an eV or, in the widest, by over 2 eV, so levels may lie further from one edge or both than is given, and one just inside the true gap may be missed."], "on_the_method": {"known_error": "Twenty donors' levels were 0.13 eV from measured ones on average, but the eight deeper than 0.1 eV were 0.3 off and the worst 1.2."}}, "run_times": {"this_property": ["Our DFT code, r²SCAN single point, 2 runs (18 atoms): 21 s (72 k-points) and 22 s (24 k-points) on 4 vCPUs (AMD EPYC).", "Our DFT code, r²SCAN single point with band energies (18 atoms, 24 k-points, bands at 49 k-points): 18 s on 16 vCPUs (AMD EPYC).", "Our DFT code, r²SCAN single point with band energies (18 atoms, 24 k-points, bands at 8 k-points): 21 s on 4 vCPUs (AMD EPYC).", "Our DFT code, HSE06 single point (18 atoms, 32 k-points): 1.9 min on 32 vCPUs (Intel Xeon).", "Our DFT code, r²SCAN single point with band energies (18 atoms, 45 k-points, bands at 4 k-points): 22 s on 4 vCPUs (Intel Xeon).", "Our DFT code, r²SCAN DFPT Γ-point phonons, permittivity and Born charges with their ground state (18 atoms, 36 k-points, further k-points of its own for the field's response): 56 s on 16 vCPUs (AMD EPYC).", "Our DFT code, r²SCAN DFPT Γ-point phonons with their ground state (18 atoms, 120 k-points): 73 s on 16 vCPUs (AMD EPYC).", "pydefect, finite-size charge corrections, 13 runs: 2 to 4 s each on 4 vCPUs, summing to 30 s.", "Its runs, timed or not, include those on the perfect crystal, and the semilocal search for the defect's structures."]}}